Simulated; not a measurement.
{"formula": "TaV2Rh", "space_group": "Ama2", "property": "optical response and colour of a metal", "method": {"name": "r²SCAN", "program": "dft", "known_error": "In our tests on 21 metals, its reflectance near 633 nm missed the measured one by 4 percentage points in the median, but by 19 to 28 in copper, TiN and AuAl₂, and in an earlier test by 38 in VN."}, "notes": ["The spectrum is that of independent particles, without local fields or spin–orbit coupling. The free electrons' damping isn't calculated, but taken as 0.1 eV. The transitions between bands are smeared by 0.1 eV, and their lifetimes, which would smooth peaks and dips, are left out.", "A reflectance is a flat surface's at normal incidence, and the colour is that of its mirror reflection in daylight. They and ε are means over polarisations. The film is free-standing and has that mean ε, and the sunlight is AM1.5G. The sphere is far smaller than the wavelength, and a value for a range is a mean over photon energy.", "The lowest plasmon is taken as the first energy at which ε₁ rises through zero with an ε₂ under 2, or under 5 if that zero is sharp. The strongest peak of energy loss can lie far higher. Over 8 eV ε₁ often grazes zero, so the plasmon can be many eV wide, and another zero could have counted. Its energy hasn't been tested against measurement."], "values": {"unscreened_plasma_energy_of_free_electrons_eV": 3.56, "least_unscreened_plasma_energy_over_polarisations_eV": 3.49, "polarisation_of_plasmon_and_onset": "none, as they are those of the mean ε", "lowest_plasmon_eV": 10.79, "interband_onset_eV": null, "reflectance_percent": {"450 nm": 62, "550 nm": 70, "633 nm": 69, "650 nm": 69}, "permittivity_at_633_nm": {"ε1": -10, "ε2": 44}, "interband_ε2": {"0.5 eV": 99, "0.75 eV": 84, "1 eV": 52, "1.25 eV": 53, "1.5 eV": 56, "2 eV": 43, "3 eV": 15, "5 eV": 12}, "plasmonic_quality_−ε1/ε2_at_633_nm": 0.23, "colour_CIELAB": {"L*": 87, "a*": -2, "b*": 6, "C*": 7}, "sunlight_absorbed_by_an_opaque_piece_percent": 33, "daylight_through_a_10_nm_film_percent": 11, "width_of_hyperbolic_range_eV": 0.0, "absorption_of_a_small_sphere_in_water_um2_per_um3": {"400 to 700 nm": 11, "700 to 1350 nm": 2.6}, "mean_interband_ε2_from_800_to_2500_nm": 66}, "structure": {"cell": {"a": 4.86, "b": 6.95, "c": 6.932}, "sites": [["Ta", "4b", 0.25, 0.1289, 0], ["V", "4a", 0, 0, 0.3777], ["V", "4b", 0.25, 0.3785, 0.2488], ["Rh", "4b", 0.25, 0.2472, 0.6246]], "relaxed_in": "r²SCAN", "starting_structure": "a calculated one from the Open Quantum Materials Database"}, "ground_state": {"method": "r²SCAN", "program": "dft", "energy_above_hull_meV_per_atom": 38, "magnetic_order": "none"}, "notes_on_the_results": {"notes": ["The free electrons' plasma energy is 3.56 eV (3.5 along a, 3.6 along b and 3.6 along c). The mean ε₁ first rises through zero at 0.33 eV, but with an ε₂ of 143 that is too damped to count as a plasmon. The lowest zero that is sharp, or has little loss, is the plasmon at 10.79 eV.", "The mean ε₂ of the transitions between bands is already over 1 at 0.3 eV, the lowest energy that is looked at, so no onset is given. A clear window, in which it stays under 1 just above the plasmon, is looked for only where the plasmon lies under 5 eV.", "The absorption of a small sphere of it in water has no strong, clear peak between 0.5 and 5 eV, but rises to 43 μm² per μm³ by 5 eV. The sphere's plasmon needs ε₁ near −3.5 and a small ε₂.", "From 0.71 eV to 0.81 eV, ε₁ is negative for one polarisation and positive for another, and that is the widest of several such stretches. But to count as hyperbolic it has to be larger in size than ε₂ in both, and no such range is 0.05 eV wide. Within that stretch it comes nearest at 0.76 eV, where ε is 4.8 + 88i along a, −1.5 + 83i along b and −4.4 + 85i along c."]}, "run_times": {"this_property": ["r²SCAN single point with independent-particle optics (8 atoms, 500 k-points, 135 bands, k·p interpolation between the k-points): 2.5 min on 4 vCPUs (Intel Xeon)."]}}